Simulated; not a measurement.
{"material": "amorphous Hf₇₀Cu₃₀", "nominal_atomic_percent": {"Cu": 30.0, "Hf": 70.0}, "how_its_cells_were_made": "The learned potential PET-MAD-S 1.6 cooled 6 melts of about 100 atoms (starting temperature 2300 to 2700 K) at 18 to 21 K/ps, with its pressure corrected to DFT's, to 45% of their starting temperature, and then to 300 K in a few ps. VASP, in r²SCAN at one k-point, without spin, then relaxed each glass's atoms and volume at 0 K. So fast a quench leaves more disorder than a real glass has, and the composition may really crystallise or unmix.", "cell": "Number 3 of 6. One cell's values scatter about the glass's.", "atoms_in_the_cell": {"Cu": 30, "Hf": 70}, "structure": {"method": "A learned potential's quench, relaxed in r²SCAN by VASP.", "cubic_cell_side_angstrom": 12.379, "positions_angstrom": {"Cu": [[4.95, 5.83, 5.57], [9.37, 1.01, 5.98], [11.27, 2.18, 1.9], [6.82, 7.81, 1.65], [2.95, 10.14, 11.28], [7.58, 5.44, 2.09], [10.58, 7.9, 5.29], [11.13, 3.27, 7.87], [1.12, 9.97, 7.71], [3.12, 4.83, 6.93], [8.18, 5.03, 11.41], [2.88, 7.57, 11.69], [5.26, 10.95, 8.14], [11.05, 8.87, 11.35], [10.53, 10.15, 4.27], [5.08, 6.25, 7.97], [4.04, 0.39, 6.93], [6.13, 11.0, 5.9], [12.01, 7.96, 7.48], [3.12, 4.74, 4.33], [7.95, 1.95, 8.07], [1.14, 0.06, 7.74], [11.79, 1.25, 6.41], [9.24, 3.76, 0.88], [6.49, 0.7, 12.08], [7.09, 9.49, 8.89], [1.75, 3.91, 10.56], [1.96, 4.76, 2.22], [12.37, 10.53, 2.86], [1.61, 12.34, 11.7]], "Hf": [[8.83, 4.27, 8.95], [10.69, 5.8, 6.88], [5.82, 10.86, 10.85], [3.27, 5.91, 9.65], [4.0, 1.85, 11.57], [11.7, 4.78, 2.01], [3.55, 4.74, 0.02], [1.31, 0.25, 1.95], [6.25, 1.16, 2.39], [5.64, 8.41, 6.74], [6.99, 6.85, 4.29], [3.67, 2.6, 2.2], [0.62, 8.99, 5.12], [11.11, 11.01, 6.75], [6.16, 3.8, 4.1], [1.14, 2.77, 0.42], [8.38, 9.22, 5.85], [1.05, 8.25, 9.76], [11.07, 0.37, 3.84], [3.28, 10.25, 6.27], [0.93, 9.63, 0.37], [4.24, 12.23, 3.95], [4.73, 5.97, 2.47], [3.36, 7.73, 4.56], [10.4, 6.67, 10.1], [9.75, 9.02, 8.62], [1.15, 3.21, 6.79], [3.41, 2.74, 8.77], [4.59, 8.92, 0.8], [3.68, 2.44, 5.38], [8.78, 2.66, 3.28], [0.68, 5.83, 4.82], [8.11, 11.77, 3.92], [1.07, 2.63, 3.75], [8.58, 3.62, 6.03], [4.04, 11.78, 0.91], [0.68, 1.7, 9.72], [4.22, 8.76, 9.45], [8.29, 2.09, 11.0], [12.23, 11.03, 9.98], [7.21, 6.92, 9.52], [11.67, 7.83, 2.47], [9.56, 6.61, 0.78], [7.84, 6.28, 6.97], [5.8, 9.56, 3.69], [11.17, 3.5, 4.97], [3.09, 11.93, 9.44], [2.58, 10.06, 2.94], [9.67, 5.7, 3.91], [10.35, 1.0, 8.89], [5.82, 6.53, 11.95], [5.78, 4.09, 10.19], [6.47, 1.25, 5.79], [5.82, 1.09, 9.16], [7.09, 10.77, 1.15], [8.95, 11.48, 10.81], [0.38, 6.16, 11.94], [8.12, 11.63, 7.72], [9.02, 0.74, 1.31], [8.12, 8.76, 11.54], [1.4, 12.28, 5.08], [2.11, 7.25, 1.84], [6.32, 3.56, 0.75], [11.02, 3.77, 11.15], [2.45, 7.35, 7.17], [10.35, 10.42, 0.99], [0.42, 5.34, 8.9], [11.32, 0.68, 11.91], [5.83, 3.83, 7.24], [8.76, 8.88, 2.9]]}}, "density": {"method": "The volume that VASP's r²SCAN gave after the learned potential's quench.", "known_error": "Against 31 measured amorphous metals it was 3% high on average, and its root-mean-square error in a change was 9%.", "g_per_cm3": 12.6}, "resistivity": {"method": "Calculated by the Kubo–Greenwood formula, in r²SCAN without spin, by our plane-wave PAW DFT code, at 500 eV on a shifted 3×3×3 mesh. The formula's delta function is broadened to a half-width of 0.1 eV at 1/e of its height. The conductivity is averaged over the axes. The structure is VASP's relaxed one, with no thermal motion, so the temperature enters only by the Fermi function. Spin–orbit coupling, localisation beyond the cell, and a real sample's impurities, voids and surfaces are left out.", "known_error": "It narrowly missed our bar on 93 measured amorphous metals with under 40% of Mn, Fe and Co. It was about 10% low on average, and the root-mean-square error of the logarithm was 26% (32% among films), against 53% for one constant. By a split made afterwards, the 71 that are based on transition metals give 21% against 28%, with 83% of clearly different pairs in the right order, where our bar is 85%. All ten that measure over 300 µΩ cm came out at 0.4 to 0.7 of that. Only one of the 93 held nitrogen, and none was a boride or phosphide of an early transition metal.", "cautions": ["Some of these results are doubtful; see the notes after them."], "at_300_k_microohm_cm": 181.0, "at_other_broadenings_microohm_cm": {"0.05 eV": 188.0, "0.2 eV": 175.0, "0.4 eV": 171.0}, "notes_on_the_results": {"cautions": ["In this cell, the program found no broadening at which the conductivity is level at 300 K.", "Among the checked alloys that were calculated at 100 to 200 µΩ cm, one constant did as well as this method (22%), so a small difference from another such alloy may not be real."]}}, "density_of_states": {"method": "Our sums over the same levels, in r²SCAN without spin, by our plane-wave PAW DFT code, each broadened by exp(−x²/s²) with s = 0.15 eV, and counting both spins.", "known_error": "It wasn't checked against measurements. A measured Sommerfeld coefficient is larger than the bare one, by the electrons' coupling to vibrations and spins.", "at_the_fermi_level_per_ev_and_atom": 0.87}, "run_times": ["r²SCAN ground state and Kubo–Greenwood sums in our DFT code (100 atoms): 698 s on 16 vCPUs (AMD EPYC)."]}